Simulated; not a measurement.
{"formula": "Sc6Rh2Ag", "space_group": "Immm", "property": "relaxed structure and formation energy", "method": {"name": "r²SCAN", "program": "dft", "known_error": "On alloys and other crystals with few anions or none in our tests, it missed measured formation enthalpies by 0.05 eV per atom and volumes by 1.5% on average. Its competing phases and elements may have used any of our builds. Put on one zero, their energies agreed within 0.13 meV per atom in nine of ten, but about one magnetic run in fifty ended in another state."}, "notes": ["A learned potential took the relaxation's first steps, and DFT finished it. No distortion of lower symmetry was looked for, except any that an order of spins or orbitals brings, so the crystal may be unstable against one.", "The hull is built from a list of measured and predicted phases of these elements, in the same method. Most of those were relaxed by a learned potential and then loosely by DFT, which in a few left the potential's cell as it was.", "In our tests the cohesive energies of 22 transition metals missed by 0.4 eV per atom on average, and a compound carries its elements' errors in proportion.", "The states at the Fermi level are averaged over about 0.1 eV.", "A label such as Sc1 counts that element's sites, in the structure's order.", "The formation energy is relative to hcp Sc (ferromagnetic in r²SCAN, unlike the real metal; the moments lower that metal by about 40 meV per Sc atom), fcc Rh and fcc Ag.", "Our list of phases has no other structure of this formula, so none was compared."], "structure": {"cell": {"a": 8.767, "b": 8.794, "c": 9.658}, "sites": [["Sc", "8l", 0, 0.1988, 0.1708], ["Sc", "8m", 0.3017, 0, 0.2411], ["Sc", "8n", 0.3176, 0.2832, 0], ["Rh", "4e", 0.1664, 0, 0], ["Rh", "4i", 0, 0, 0.364], ["Ag", "2b", 0, 0.5, 0.5], ["Ag", "2d", 0.5, 0, 0.5]], "relaxed_in": "r²SCAN", "before_relaxation": {"source": "a calculated one from the Alexandria database", "space_group": "Immm", "cell": {"a": 8.744, "b": 8.817, "c": 9.727}, "sites": [["Sc", "8l", 0, 0.2018, 0.1715], ["Sc", "8m", 0.3003, 0, 0.2414], ["Sc", "8n", 0.3166, 0.2835, 0], ["Rh", "4e", 0.1659, 0, 0], ["Rh", "4i", 0, 0, 0.363], ["Ag", "2b", 0, 0.5, 0.5], ["Ag", "2d", 0.5, 0, 0.5]]}}, "values": {"formation_energy_eV_per_atom": -0.523, "energy_above_hull_meV_per_atom": 43, "cohesive_energy_eV_per_atom": 4.74, "band_gap_eV": 0.0, "states_at_fermi_level_per_eV_per_atom": 1.03, "unenhanced_sommerfeld_coefficient_mJ_per_K2_per_mol_of_atoms": 2.43, "density_g_per_cm3": 5.2, "volume_Å3_per_atom": 20.68, "magnetic_order": "none", "dimensions_of_bonding": 3, "is_polar": false, "nearest_neighbours_Å": {"Sc–Rh": 2.56, "Sc–Ag": 2.91}, "neighbours": {"Sc1": "3 Rh (1 at 2.56 and 2 at 2.81 Å), 1 Ag at 3.12 Å and 10 Sc at 3.24 to 3.56 Å", "Sc2": "2 Rh at 2.61 and 2.90 Å, 2 Ag at 2.91 and 3.05 Å and 9 Sc at 3.24 to 3.48 Å", "Sc3": "3 Rh (2 at 2.81 and 1 at 2.82 Å), 2 Ag at 2.96 and 3.37 Å and 9 Sc at 3.20 to 3.56 Å", "Rh1": "8 Sc (2 at 2.61, 4 at 2.81 and 2 at 2.82 Å), 1 Rh at 2.92 Å and 1 Ag at 2.92 Å", "Rh2": "8 Sc (2 at 2.56, 4 at 2.81 and 2 at 2.90 Å) and 1 Rh at 2.63 Å", "Ag1": "8 Sc (4 at 2.91 and 4 at 2.96 Å) and 2 Rh at 2.92 Å", "Ag2": "12 Sc (4 at 3.05, 4 at 3.12 and 4 at 3.37 Å) [icosahedron]"}, "lowest_mixture_of_other_formulas": [{"formula": "Sc4RhAg", "space_group": "F-43m", "share_of_atoms": 0.667, "formation_energy_eV_per_atom": -0.481, "structure_is_from": "Alexandria"}, {"formula": "Sc11Rh4", "space_group": "Fm-3m", "share_of_atoms": 0.238, "formation_energy_eV_per_atom": -0.601, "structure_is_by_analogy": true}, {"formula": "ScRh", "space_group": "Pm-3m", "share_of_atoms": 0.095, "formation_energy_eV_per_atom": -1.075, "structure_is_from": "the Materials Project"}], "energy_above_that_mixture_meV_per_atom": 43}, "notes_on_the_results": {"notes": ["No lower state came from starting with parallel or opposed spins. The first, coarse run had moments, which died in the relaxation."]}, "run_times": {"relaxation_and_ground_state": ["The learned potential PET-MAD, first guess at the structure, which DFT may not use (18 atoms): 22 s on 4 vCPUs (Intel Xeon).", "r²SCAN single point, 2 runs (18 atoms): 42 s (96 k-points, light settings) and 75 s (3×3×3 k-mesh, spin-polarised) on 4 vCPUs (Intel Xeon).", "r²SCAN single point, 19 runs (18 atoms): from 15 s to 2.3 min (both of those: 96 k-points, spin-polarised, light settings) on 16 vCPUs, summing to 14 min.", "r²SCAN relaxation, 2 runs (18 atoms, 108 k-points, spin-polarised, 5 steps): 38 to 84 s each on 16 vCPUs.", "r²SCAN single point with band energies (18 atoms, 5×5×5 k-mesh, bands at 102 k-points): 49 s on 16 vCPUs (Intel Xeon).", "Together these used 4.7 vCPU-hours."]}}